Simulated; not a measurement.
{"formula": "GdTaO4", "space_group": "C2/c", "property": "electronic permittivity and Born charges", "method": {"name": "HSE06 perturbation theory, with the ions held, on the structure from r²SCAN, in its magnetic order", "program": "dft", "known_error": "In our tests of HSE06 on 15 magnetic insulators, beside four in which it gave no value or didn't finish, the electronic permittivity was typically 6% from the measured one, and no crystal's mean error was much over 10%, except in two compounds of Eu, whose values were 20 and 51% too high."}, "notes": ["The indices and the reflectance, at normal incidence, hold well below the gap and above the vibrations, and the polarisability is by Clausius and Mossotti's relation. A single permittivity is a mean over directions, and the single index and the reflectance follow from the mean electronic permittivity. The principal indices are listed lowest first, and the birefringence is their spread.", "Tensors have x along a and y in the plane of a and b, and a Born tensor is that of the atom at its site's listed position, with a row for each direction of the field. An element's sites are numbered in the structure's order.", "The structure's stability wasn't tested in HSE06.", "The values leave out spin–orbit coupling.", "The remaining notes are on the crystal's structure and ground state.", "In a wide-gap oxide of Ti, V, Nb, Ta, Mo or W, the gap in r²SCAN is typically 0 to 15% below the measured edge of absorption, by our tests.", "r²SCAN can choose the wrong magnetic order, or give one to a crystal that really has none."], "structure": {"cell": {"a": 7.052, "b": 11.092, "c": 5.087, "beta": 130.34}, "sites": [["Gd", "4e", 0, 0.1317, 0.25], ["Ta", "4e", 0, 0.6006, 0.25], ["O", "8f", 0.1547, 0.2917, 0.6607], ["O", "8f", 0.2394, 0.4685, 0.2075]], "relaxed_in": "r²SCAN", "starting_structure": "a calculated one from the Materials Project"}, "values": {"electronic_permittivity": 4.15, "refractive_index": 2.04, "principal_refractive_indices": [1.999, 2.005, 2.103], "birefringence": 0.103, "reflectance_below_the_gap": 0.116, "electronic_polarisability_Å3_per_formula_unit": 9.27, "electronic_permittivity_tensor": [[4.29, 0, -0.19], [0, 4.02, 0], [-0.19, 0, 4.12]], "born_charges_e": [{"site": "Gd", "mean": 4.24, "tensor": [[4.49, 0, 0.09], [0, 3.96, 0], [0.42, 0, 4.26]]}, {"site": "Ta", "mean": 5.56, "tensor": [[5.86, 0, -0.84], [0, 5.39, 0], [-1.23, 0, 5.43]]}, {"site": "O1", "mean": -2.45, "tensor": [[-3.26, 0.96, 0.34], [0.93, -2.56, -0.58], [0.39, -0.53, -1.53]]}, {"site": "O2", "mean": -2.45, "tensor": [[-1.91, 0.18, 0.03], [0.12, -2.11, -0.5], [0.02, -0.57, -3.32]]}]}, "ground_state": {"method": "r²SCAN", "program": "dft", "energy_above_hull_meV_per_atom": 0, "magnetic_order": "antiferromagnetic"}, "run_times": {"this_property": ["HSE06 single point (12 atoms, 16 k-points, spin-polarised): 2.4 min on 16 vCPUs (Intel Xeon).", "HSE06 DFPT permittivity and Born charges with their ground state, 2 runs (12 atoms, spin-polarised): 11 min (16 k-points) and 28 min (75 k-points) on 16 vCPUs (Intel Xeon).", "Together these used 11 vCPU-hours."]}}